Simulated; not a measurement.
{"formula": "Mn2Zn6Ga", "space_group": "Fmmm", "property": "magnetocrystalline anisotropy and orbital moments", "method": {"name": "r²SCAN with spin–orbit coupling, in the projected form, by second variation, summed by tetrahedra", "program": "dft", "known_error": "On 20 ferromagnetic metals in our tests, given their measured structures and orders, it had the measured easy direction for 16 and the anisotropy constant within a factor of two for 10, but another order can reverse its sign. r²SCAN has no unique form for spins that can tilt. On 60 random magnets with small cells, in the DFT code but with smearing, older PAW data and coarser k-meshes, the spin–orbit part in its multicollinear form, which we trust less, differed from the projected form's by a median of 21%, and had the other sign for 6. In the projected form, second variation came within 10% of self-consistent runs for 56 of the 58 of those that had both."}, "notes": ["The anisotropy is for 0 K, and includes the dipolar energy. We haven't tested the orbital moments against measurements.", "An element's sites are numbered as they come in the structure.", "The remaining notes are on the crystal's structure and ground state.", "r²SCAN can give a metal moments that are too large, or that the real one lacks, and can choose the wrong order."], "structure": {"cell": {"a": 3.807, "b": 11.584, "c": 11.511}, "sites": [["Mn", "8h", 0, 0.3389, 0], ["Zn", "8i", 0, 0, 0.3288], ["Zn", "16m", 0, 0.169, 0.1665], ["Ga", "4a", 0, 0, 0]], "relaxed_in": "r²SCAN", "starting_structure": "a calculated one from the Alexandria database"}, "values": {"anisotropy_constant_MJ_per_m3": 0.015, "anisotropy_energy_meV_per_magnetic_atom": 0.0058, "easy_axis": "b", "hard_axis": "c", "direction_is_clear_of_the_k_point_error": true, "orbital_moments_μB": {"spins along b": {"Mn": 0.009}, "spins along a": {"Mn": 0.009}}}, "ground_state": {"method": "r²SCAN", "program": "dft", "energy_above_hull_meV_per_atom": 35, "magnetic_order": "antiferromagnetic"}, "notes_on_the_results": {"notes": ["In the calculated order, spins are parallel out to 5.33 Å, and opposed in 2/3 of the Mn–Mn pairs at 6.06 Å and in none at 6.10 Å. The real crystal's pattern can be another.", "Spin–orbit coupling is added to the collinear state by second variation. In r²SCAN the spin moments within atomic spheres are Mn ±3.56, Zn1 ±0.03, Zn2 ±0.05, Ga ±0.08 μB.", "The easiest direction is b. Spins along a cost 0.0058 meV per magnetic atom more, and along c, the hardest, 0.0654. The barrier between the first two is K = 0.0147 MJ/m³, to within about 0.0021 from the k-points and how they are summed.", "In meV per magnetic atom, the energy along a less that along b is made of +0.0090 from spin–orbit coupling in second variation with smearing, +0.0017 from removing the smearing and −0.0048 from the dipolar fields between the atoms (without a sample's shape). Half the change in each element's spin–orbit energy is Mn +0.0101, Zn −0.0036, Ga +0.0024. That splits what two elements cause together equally between them, and would add up to the first part if second order were exact.", "Orbital moments are means over a site's atoms, projected on orthogonalised (Löwdin) atomic orbitals, in second variation, and positive where parallel to the atom's spin.", "The dipolar part is summed over the spin density of the run without spin–orbit coupling. It leaves out each atom's field on itself, taking an atom to be all the points that lie nearest to it. With touching spheres as the atoms, it would be −0.0051 meV per magnetic atom, in place of −0.0048.", "In its projected form, r²SCAN sees the spin density only along the direction that is being tested, so a tilt of the spins away from that direction has no exchange field.", "The finest k-mesh has 1,536 points. The directions' energies are summed on it by tetrahedra, which have no smearing but converge more slowly with the k-mesh. The density, the spin and orbital moments and the elements' shares have a Gaussian smearing of 0.1 eV. The PAW data and the cutoff, of 528 eV, are the defaults of the DFT code."]}, "run_times": {"this_property": ["r²SCAN single point (18 atoms, 192 k-points, spin-polarised): 25 s on 8 vCPUs (Intel Xeon).", "NumPy and SciPy, dipolar sum over the spin density: 8 s on 8 vCPUs (Intel Xeon).", "r²SCAN single point with force-theorem magnetic anisotropy, continued from the converged state, 2 runs (18 atoms, 192 k-points, spin-polarised): 83 s and 5.1 min (1,536-point k-mesh for the non-self-consistent bands) on 8 vCPUs (Intel Xeon).", "Together these used 56 vCPU-minutes."]}}